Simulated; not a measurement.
{"step": "TaI5* + Al* → TaI4* + AlI*", "covered_by": "Al*, 24 in the cell, or 17.2 a nm²", "face": "Al₃Ta(110)", "about": "Part of a network of reactions for the thermal atomic layer deposition of Al3Ta on itself. The slab was cut from the crystal at rev-vdW-DF2's lattice (a = 3.846, c = 8.550 Å), and is 8.1 Å thick, with its lowest 57% of atoms held and Al outermost. In rev-vdW-DF2 it had the lowest surface energy of 23 endings of 9 low-index faces that aren't polar, each in its smallest cell, at chemical potentials midway between those of the film's equilibria with its two neighbouring solids. In rev-vdW-DF2's tests of this slab with Cl, CO and an adatom, a finer k-mesh than the energies' moved an energy of adsorption by up to 0.01 eV (0.7%), a wider cell (where the site was the same) by 0.01 eV (0.6%), and more held layers by 0.04 eV (2.3%), where the percentages are of those energies' mean size.", "method": "Plane-wave PAW DFT in our DFT code. rev-vdW-DF2 made the structures and vibrations, from starts that learned potentials proposed, and r²SCAN+rVV10, optB88-vdW and RPBE are single points on those structures. optB88-vdW is close kin to rev-vdW-DF2, so their agreement shows little. RPBE has no dispersion, so it binds large fragments too weakly, to the slab and to each other. A star marks what is adsorbed. Energies are electronic, with no zero-point energy unless they say so. PET-MAD ran with D3 dispersion. The slab is Al66Ta18, with its lowest 48 atoms held, in a cell of 1.40 nm² by 30 Å, with a dipole correction. Its k-mesh is 2×2 shifted for structures and 3×3 for energies, which are extrapolated from a Gaussian smearing of 0.2 eV. Each energy had a search for lower electronic states. rev-vdW-DF2's also tested for a magnet, and the other methods have spin only where it found one. In a bond or a structure the slab's atoms are marked (s) and the layer's (l), and z is from the slab's highest atom under the layer alone. Atoms count as bonded within 1.22 times the sum of their covalent radii plus 0.1 Å, and hollows of different stacking aren't told apart. Wavenumbers are with the slab held still, so by the reduced mass the stretch of a bond to one of its atoms is too low, by up to about half where that atom is much the lighter. The layer is held still too, so the stretch of a heavy atom's bond to one of its light atoms can be several times too low. The layer serves as the surface. Its atoms stay near their places in the lowest arrangement found in which all touch the slab, and none of the slab's moves by over about 1.8 Å. Each energy is taken against that layer alone. Whatever the equation names is added to the whole layer. Whether such a layer would form, or last at a process's temperature, isn't tested here. Each reactant and product is at its lowest found, in a cell of its own with the whole layer.", "the_layer_alone_in_rev-vdW-DF2": {"copies_by_their_bonds": {"Al to 1 Al": 12, "Al to 5 Al": 6, "Al to 4 Al and 1 Ta": 6}, "contacts_of_bonding_length_between_copies": {"Al–Al": 72}}, "search": "The learned potential PET-MAD began 18 scans and 40 guesses with the bonds half made, and refined the lowest. DFT tried 3 of its lowest paths, and a lower one may exist. Moves between sites are taken to be faster than the step.", "known_errors": ["Against 15 barriers of small molecules on Ru, Rh, Ir and NiAl, derived from measurements (three are those of functionals that match molecular beams, one of them RPBE), the mean absolute error was 0.41 eV (46% of the mean size) in rev-vdW-DF2, 0.50 (55%) in r²SCAN+rVV10, 0.35 (39%) in optB88-vdW and 0.16 (18%) in RPBE. On average rev-vdW-DF2 put the 7 from the gas 0.56 eV (77%) too low, the 5 splittings on the surface 0.29 eV (31%) too low and the 3 recombinations 0.28 eV (22%) too high. In rev-vdW-DF2, 29 differences between them of over 0.2 eV (0.87 on average) were 58% off, and 86% had the right sign. So rev-vdW-DF2 missed our pass mark (0.2 eV and 25%, with differences under 50% off and 85% right in sign). RPBE met it. Trends between faces are barely tested. No measured case had a halogen, a precursor or a large ligand, or was on Mo or a silicide.", "In all 26 whole reactions that were checked against tabulated enthalpies (of metal halides, carbonyls and RuO₄), all four methods put the way from the gaseous precursor to the film too far uphill, by a mean 1.6 to 1.9 eV a molecule (47% to 57% of the mean size). Their spread doesn't show this error, and how it's shared among the steps is unknown.", "That check is of clean faces. Among spectators only two values were checked, water's binding among O on Ru and CO's barrier to burning among O on Rh (with 0.44 of a layer, against the measured 0.5), and the mean absolute error was 0.18 eV (20% of the mean size) in rev-vdW-DF2, 0.33 (37%) in r²SCAN+rVV10, 0.18 (21%) in optB88-vdW and 0.27 (30%) in RPBE. These are too few for a pass.", "A lower arrangement may exist. A fragment that is no step's reactant has seldom had such a start.", "Of 161 random states and tops on covered faces, a search twice as long from another seed found one lower by over 0.1 eV for 29 (18%), by 1.12 eV at most, and only a higher one for 25. It found one for 1 of the 2 that had none.", "In 14 random cases with no spin in the narrower cells, VASP's r²SCAN+rVV10 gave the saddles' heights over their two ends within 0.008 eV of this program's on average (1.0% of their mean size), and 0.04 eV at worst."], "outcome": "The top is a saddle that was converged on DFT's forces, with a negative curvature along its mode. DFT relaxations from its two sides gave the structures before and after it. Those could stop at 0.05 eV/Å, so either may be a shelf and no true minimum. It's the highest point of a path of several stages, not all of which DFT followed.", "top_above_the_reactants_eV": {"covered": {"rev-vdW-DF2": 0.23, "r²SCAN+rVV10": 0.19, "optB88-vdW": 0.31, "RPBE": 0.34, "range": "0.15 eV, 56% of their mean size (0.12 eV without RPBE)"}, "clean": {"rev-vdW-DF2": 0.0, "r²SCAN+rVV10": 0.11, "optB88-vdW": 0.04, "RPBE": 0.17}}, "rates": {"about": "By transition-state theory, at kT/h over the highest in free energy of the top and the two sides, with no tunnelling, diffusion or count of equivalent paths. Where two fragments meet, a constant is per site, and is to be multiplied by both coverages. The adsorbate's atoms vibrate harmonically on a rigid slab, with imaginary modes and those under 50 cm⁻¹ raised to that, which understates the entropy of what is loosely bound. They leave out the layer's own vibrations and the entropy of its arrangements. The products apart have no energy here, so no rise to them is counted.", "°C": [200, 300, 400], "forward": {"rev-vdW-DF2_zero_point_change_to_the_top_eV": -0.01, "rev-vdW-DF2_prefactor_over_the_top_at_300_°C_per_s": "4.1e+12", "log10_rate_constant_per_s": {"rev-vdW-DF2": [10.2, 10.7, 11.0], "r²SCAN+rVV10": [10.7, 11.0, 11.3], "optB88-vdW": [9.4, 9.9, 10.3], "RPBE": [9.1, 9.7, 10.2], "range": [1.6, 1.3, 1.1], "range_without_RPBE": [1.3, 1.1, 1.0]}}}, "in_rev-vdW-DF2": {"apart": {"TaI5*": "Ta to 2 Al; I to 2 Al (×3)", "Al*": "Al to 5 Al", "AlI*": "Al to 5 Al"}, "along_the_path": {"before": {"eV_against_the_top_on_the_structures_mesh": -0.37, "parting_Ta1–I2_Å": 2.67, "forming_I2–Al7_Å": 5.69, "bonded": "Ta to 2 Al; I to 2 Al; I to 1 Al (×2); Al to 6 Al"}, "top": {"eV_against_the_top_on_the_structures_mesh": 0.0, "parting_Ta1–I2_Å": 2.81, "forming_I2–Al7_Å": 3.68, "bonded": "Ta to 2 Al; I to 1 Al (×3); I to 2 Al; Al to 4 Al"}, "after": {"eV_against_the_top_on_the_structures_mesh": -0.19, "parting_Ta1–I2_Å": 2.86, "forming_I2–Al7_Å": 2.72, "bonded": "Ta to 2 Al; I to 1 Al (×2); I to 2 Al; Al to 5 Al"}}, "at_the_top": {"bonds_to_the_slab_Å": {"Ta1–Al(l)": [2.7, 2.78], "I2–Al(l)": [2.96], "I3–Al(l)": [2.8], "I4–Al(l)": [2.78, 3.25], "I5–Al(l)": [3.11], "Al7–Al(l)": [2.67, 2.67, 2.91, 2.96]}, "own_bonds_Å": {"Ta1–I2": 2.81, "Ta1–I3": 2.86, "Ta1–I4": 3.06, "Ta1–I5": 2.78, "Ta1–I6": 2.78}, "bader_charge_e": -1.45, "bader_charges_e": {"Ta1": 0.89, "I2": -0.52, "I3": -0.56, "I4": -0.57, "I5": -0.45, "I6": -0.43, "Al7": 0.18}, "work_function_eV": {"the_layer_alone": 4.35, "with_it": 5.05}, "wavenumbers_cm-1": "13i 19 22 28 34 42 47 57 59 69 72 78 91 97 102 110 128 144 148 162 209", "structure_Å": "Ta1 0.00 0.00 5.18; I2 1.05 2.59 5.40; I3 -1.43 -2.47 5.43; I4 -2.85 1.12 5.22; I5 2.33 -1.46 5.57; I6 -0.39 0.24 7.92; Al7 4.48 2.33 4.11; Al(l) 1.64 0.04 2.93; Al(l) -1.06 0.10 2.71; Al(l) 1.58 4.17 2.95; Al(l) -1.08 -3.87 3.02; Al(l) -3.92 0.24 2.81; Al(l) 2.95 2.17 1.64; Al(l) 5.65 2.41 1.39; Al(l) 4.31 0.01 2.81; Al(l) 4.29 4.63 2.75"}}, "notes": ["The equation's Al* is a further atom on the whole layer, which is often bound more weakly than the layer's own, and its coverage isn't the layer's. Handing the same piece to the layer's own atoms is another step, the plain splitting."], "doubts": ["Some of these results are doubtful; see the notes after them."], "notes_on_the_results": {"doubts": ["TaI5* moves distant atoms of the slab or the layer by up to 0.52 Å, so its energy may include a change of the face itself.", "In rev-vdW-DF2 1 of 5 starts of TaI5* on the clean face didn't stay as they were. The lowest of those became TaI4* + I*, 1.18 eV below the given state, which may be short-lived.", "Past the top the new bond has formed, but the products are still joined. DFT didn't follow the rest of the way, so the barrier may be too low."]}, "run_times": ["a search for a fragment's layers with the learned potential PET-MAD (114 atoms): 2,377 s on 16 vCPUs (AMD EPYC).", "anneals by molecular dynamics, and relaxations with a learned potential, and not DFT (108 atoms): 143 s on one shared H100.", "relaxations with a learned potential, and not DFT (108 atoms): 1 s on one shared H100.", "rev-vdW-DF2 relaxation of a slab in our DFT code, 2 runs (108 atoms): 69 to 93 s each on 16 vCPUs (AMD EPYC, Intel Xeon).", "rev-vdW-DF2 single point on a slab in our DFT code, with a search for lower electronic states, 4 runs (108 to 115 atoms): 59 to 957 s each on 16 vCPUs (AMD EPYC, Intel Xeon).", "a search for a fragment's poses with the learned potential PET-MAD (114 atoms): 890 s on 16 vCPUs (AMD EPYC).", "a search for a step's saddles with the learned potential PET-MAD (115 atoms): 2,461 s on 16 vCPUs (AMD EPYC).", "rev-vdW-DF2 search for a saddle and its ends in our DFT code, with the learned potential PET-MAD choosing the steps (115 atoms): 1,955 s on 16 vCPUs (AMD EPYC).", "r²SCAN+rVV10 single point on a slab in our DFT code, with a search for lower electronic states, 2 runs (108 to 115 atoms): 184 to 368 s each on 16 vCPUs (AMD EPYC, Intel Xeon).", "optB88-vdW single point on a slab in our DFT code, with a search for lower electronic states, 2 runs (108 to 115 atoms): 53 to 201 s each on 16 vCPUs (AMD EPYC, Intel Xeon).", "RPBE single point on a slab in our DFT code, with a search for lower electronic states, 2 runs (108 to 115 atoms): 61 to 204 s each on 16 vCPUs (Intel Xeon).", "rev-vdW-DF2 force constants of an adsorbate by finite differences in our DFT code, 2 runs (115 atoms): 467 to 491 s each on 16 vCPUs (AMD EPYC, Intel Xeon)."]}